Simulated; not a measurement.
{"formula": "Y4Pd3Ge", "space_group": "Pmm2", "property": "surface energy and work function", "of": {"face": "(0 1 0)", "terminations": ["Y2Pd2, with Y2PdGe at 2.17 Å beneath it as cut", "Y2PdGe, with Y2Pd2 at 2.17 Å beneath it as cut"]}, "method": {"name": "r²SCAN on a slab", "program": "dft", "known_error": "In our r²SCAN tests, work functions were 0.2 eV too low on average and up to 0.7 (37 faces of 16 crystals), and five elements' mean surface energies within 21% of measurement; compounds' are untested."}, "notes": ["The surface stress is rough: in our test on one face of a metal, it went from 0.8 to 1.9 N/m with the mesh and the thickness.", "The cut breaks 14.4 Y–Pd (2.97 to 2.99 Å), 4.8 Y–Ge (2.98 Å), 4.8 Y–Y (3.67 to 3.68 Å), 2.4 Pd–Ge (2.79 Å) and 2.4 Pd–Pd (2.82 Å) bonds per nm², for the two new faces together.", "The slab's two sides differ, so its energy and stress are their means, and any pair of numbers is in the order of the terminations.", "The slab is bare and stoichiometric. A learned potential (PET-OMat) chose its cut and starting positions, from which r²SCAN relaxed it, with its middle held. A reconstruction may have been missed, and no other thickness was tried."], "structure": {"cell": {"a": 3.902, "b": 4.343, "c": 10.699}, "sites": [["Y", "1a", 0, 0, 0], ["Y", "1b", 0, 0.5, 0.2773], ["Y", "1c", 0.5, 0, 0.498], ["Y", "1d", 0.5, 0.5, 0.7749], ["Pd", "1a", 0, 0, 0.7217], ["Pd", "1b", 0, 0.5, 0.5534], ["Pd", "1c", 0.5, 0, 0.2185], ["Ge", "1d", 0.5, 0.5, 0.0546]], "relaxed_in": "r²SCAN", "starting_structure": "a calculated one from the Alexandria database", "slab": {"atoms": 24, "thickness_A": 13.0, "surface_cell": {"a": 3.9, "b": 10.7, "gamma": 90.0}}}, "values": {"mean_surface_energy_J_per_m2": 1.29, "work_function_eV": [3.37, 3.41], "mean_tensile_surface_stress_averaged_over_directions_N_per_m": 1.2, "outer_atoms_move_out_from_slab_middle_A": [{"Y": -0.12, "Pd": {"least": -0.19, "greatest": -0.09}}, {"Y": {"least": -0.18, "greatest": -0.07}, "Pd": -0.08, "Ge": 0.01}]}, "ground_state": {"method": "r²SCAN", "program": "dft", "energy_above_hull_meV_per_atom": 24, "magnetic_order": "none"}, "run_times": {"this_property": ["The learned potential PET-OMat, first guess at the structure, which DFT may not use (8 atoms): 8 s on 4 vCPUs (AMD EPYC).", "The learned potential PET-OMat, screening and relaxations of candidate slabs, 3 runs (at most 112 atoms): from 21 s (1 face) to 2.1 min (13 faces) on 16 vCPUs (Intel Xeon), summing to 3.1 min.", "r²SCAN relaxation in a fixed cell, 5 runs (cell with vacuum): from 13 s (8 atoms, 90 k-points, 4 steps) to 3.4 min (24 atoms, 40 k-points, 4 steps) on 16 vCPUs, summing to 6.3 min.", "r²SCAN single point, 2 runs (8 atoms, 182 k-points, cell with vacuum): 49 to 52 s each on 4 vCPUs (Intel Xeon).", "r²SCAN single point, 6 runs: from 31 s (8 atoms, 1,274 k-points) to 60 s (8 atoms, 1,190 k-points) on 16 vCPUs, summing to 4.3 min.", "Together these used 3.8 vCPU-hours.", "These runs were for 5 cuts of its faces together."]}}